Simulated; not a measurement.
{"formula": "VSi2", "space_group": "P6_422", "property": "relaxed structure and ground state", "method": {"name": "r²SCAN+rVV10", "program": "dft", "in_general": "The crystal is relaxed with density functional theory in a plane-wave PAW code, using r²SCAN+rVV10, with spin. That is r²SCAN, a meta-GGA functional, with the nonlocal rVV10 term for dispersion forces. DFT starts from a learned potential's guess (PET-MAD or PET-OMat) where that lies near the starting structure, and from the starting structure too where the guess goes far. A few collinear magnetic orders are tried wherever a moment survives, and the relaxation keeps the starting symmetry unless such an order lowers it. All this is at 0 K, for perfectly ordered crystals, without zero-point energy, spin–orbit coupling or a Hubbard U.", "caveats": ["In our tests, without rVV10, r²SCAN made most magnetic metals' net moments too large, a few by over half. A weak moment can be several times too large, and even a large one may not be real."]}, "notes": ["In our tests, without rVV10, r²SCAN made most magnetic metals' net moments too large, a few by over half. A weak moment can be several times too large, and even a large one may not be real."], "caution": "Some of these results are doubtful; see the notes after them.", "structure": {"cell": {"a": 4.523, "c": 6.318}, "sites": [["V", "3c", 0.5, 0, 0], ["Si", "6i", 0.1627, 0.3254, 0]], "relaxed_in": "r²SCAN+rVV10", "starting_structure": "a measured one from the Crystallography Open Database", "before_relaxation": {"space_group": "P6_422", "cell": {"a": 4.573, "c": 6.374}, "sites": [["V", "3c", 0.5, 0, 0], ["Si", "6i", 0.1626, 0.3252, 0]]}}, "values": {"volume_Å3_per_atom": 12.44, "density_g_per_cm3": 4.77, "formation_energy_eV_per_atom": -0.493, "cohesive_energy_eV_per_atom": 5.35, "band_gap_eV": 0.0, "magnetic_order": "ferromagnetic", "net_spin_moment_μB_per_formula_unit": 0.19, "largest_atomic_spin_moment_μB": 0.17}, "measured": ["Measured at an unlisted temperature: a = 4.573 Å and c = 6.374 Å (Materials Research Society Symposia Proceedings 646 N4.3.1, 2001; COD 1532198). The relaxed volume is 3.0% smaller. In the measured cell, the relaxed fractional coordinates put every atom within 0.01 Å of its measured place."], "notes_on_the_results": {"notes": ["Relaxed VSi₂: space group P6_422, 9 atoms in the primitive cell, 12.44 Å³ per atom, 4.77 g/cm³", "Neighbours: V has 10 Si (4 at 2.49, 4 at 2.60 and 2 at 2.64 Å) and 4 V at 3.09 Å. Si has 5 Si (2 at 2.46, 1 at 2.55 and 2 at 2.64 Å) and 5 V (2 at 2.49, 2 at 2.60 and 1 at 2.64 Å).", "Formation energy: −0.493 eV per atom, from bcc V (space group Im-3m) and Si (space group Fd-3m).", "Cohesive energy: 5.35 eV per atom, from free atoms. The elements' own are V 4.93, Si 4.82. The calculated values leave out spin–orbit coupling.", "Magnetism: undecided, since the lowest states are too close to rank with confidence. The results here are for one of them, which is ferromagnetic, with a net moment of 0.19 μB per formula unit (μ₀M = 0.059 T). The moments within atomic spheres, whose radii are about 0.4 of each atom's shortest bond and so grow with it, are V 0.17 μB. DFT often gives a metal weak moments that the real one lacks, so these may not be real.", "This is the lowest state found from seven collinear starts. On the structure relaxed from parallel spins, rougher runs with fewer k-points give the states these energies in meV per V: parallel, 0; no moments, +0.6. With each relaxed and with the full k-points, the best other state lies 1.1 meV per V higher.", "Band gap (r²SCAN+rVV10): none, so it is a metal. The density of states at the Fermi level, averaged over about 0.1 eV, is 0.53 per eV per atom. Its spin polarisation is 16%, in favour of the majority spin."]}, "run_times": {"this_calculation": ["r²SCAN+rVV10 single point, 5 runs (9 atoms): from 5 s (384 k-points, light settings) to 31 s (100 k-points, spin-polarised) on 4 vCPUs (AMD EPYC), summing to 1.7 min.", "r²SCAN+rVV10 single point, 7 runs (spin-polarised): from 11 s to 56 s (both of those: 18 atoms, 192 k-points, light settings) on 16 vCPUs, summing to 3.8 min.", "r²SCAN+rVV10 relaxation, 2 runs (9 atoms): 13 s (384 k-points, 5 steps) and 17 s (968 k-points, 4 steps) on 16 vCPUs.", "r²SCAN+rVV10 single point with band energies (9 atoms, 968 k-points, bands at 182 k-points, spin-polarised): 30 s on 16 vCPUs (Intel Xeon).", "Together these used 83 vCPU-minutes."]}}